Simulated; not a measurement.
{"series": "the step X–H → bare X + H in a nearby bond, in a cell of charge +1 (X is the site's own atom), at the dangling bonds in a stack of SiO₂ on strained Si₀.₇₅Ge₀.₂₅(001)", "what_changes": "the site", "about": "These values are gathered from the members' own records, and the series may have further members that aren't given here. A pair of members is compared in the methods that have both. The methods disagree on it if two put it in opposite orders, each by more than any stated margin, and it's otherwise too close to tell if one is within that margin. Signs are counted likewise. A percentage is null where the mean size is within the margin. Agreement between methods doesn't show that they're right.", "quantities": [{"quantity": "the reverse barrier, in eV", "methods_and_checks": ["Plane-wave PAW DFT, with waves that fade out about a cutoff of 510 eV and end at 561, the one k-point (¼, ¼, ¼) and 0.01 eV of Gaussian smearing. A learned potential proposed each route, and r²SCAN and HSE06 each relaxed its ends and its elastic band, unless a member's note says otherwise. The other hybrids are single points on HSE06's path, and the other functionals on r²SCAN's. Each member has its own lowest route, so the partner atoms can differ, as well as what the series changes. A route has a start and an end. Each is this route's own local minimum, with the reactants or the products side by side, and their lowest form can lie well under it. Against 10 measured activation energies of H₂'s reaction with dangling bonds and of the H's loss, with zero-point terms, HSE06 was 0.35 eV off on average (16% of their size). That missed our marks, but beat predicting no change between like cases. The others' mean misses were: HISS 0.36 eV (17%), r²SCAN 0.39 eV (18%). At the Si and Ge of a channel, its barriers counted from H₂ in the gas were on average 0.33 eV too low (21%), and its energies to free an H atom 0.48 eV too high (18%). Some of the measured barriers count from H₂ dissolved in the oxide, which could move that first error by 0.1 eV (6%) either way. Those are all in Si, SiGe, SiC or SiO₂, and no other material's, passivant's or step's energy was checked. On SiO₂ on strained Si₀.₇₅Ge₀.₂₅(001): The disorder of so small a cell leaves a built-in field of about 0.5 V/nm in the film, in HSE06, which shifts its levels with depth. The alloy's order has two planes of pure Si and two of half Ge in turn, which a trend with depth will follow. The three planes beside interface 2 have no Ge."], "members": [{"member": "a dangling bond on Si, backed by three Si, at H110, 0.8 Å into the Si₀.₇₅Ge₀.₂₅ from interface 2, strained Si₀.₇₅Ge₀.₂₅(001) under SiO₂", "note": "In r²SCAN another route's end, with the products placed otherwise, lies 0.08 eV under this one's, so the barrier from there is that much higher.", "HSE06": 0.64, "HISS": 0.78, "r²SCAN": 0.59}, {"member": "a dangling bond on Si, backed by two Si and one Ge (a centre of the Pb family), at H106, 0.9 Å into the Si₀.₇₅Ge₀.₂₅ from interface 1, strained Si₀.₇₅Ge₀.₂₅(001) under SiO₂", "note": "In HSE06 the path from the end has to climb at least 1.50 eV out of a well past the top, which is more than its barrier. So no rate is given that way. In HSE06 the path passes a well of at least 1.50 eV, so it is more than one step, and only one of its tops was climbed. In r²SCAN the path passes a well of at least 2.03 eV, which may come from a detour of the band, and only one of its tops was climbed. In r²SCAN another route's end, with the products placed otherwise, lies 0.12 eV under this one's, so the barrier from there is that much higher.", "HSE06": 0.68, "HISS": 0.81, "r²SCAN": 0.64}, {"member": "a dangling bond on Si, backed by two Si and one Ge (a model of the Pb1 centre), at H109, 1.0 Å into the Si₀.₇₅Ge₀.₂₅ from interface 1, strained Si₀.₇₅Ge₀.₂₅(001) under SiO₂", "HSE06": 0.58, "HISS": 0.71, "r²SCAN": 0.57}, {"member": "a dangling bond on Si, backed by two Si and one O, at H111, 0.7 Å into the Si₀.₇₅Ge₀.₂₅ from interface 2, strained Si₀.₇₅Ge₀.₂₅(001) under SiO₂", "HSE06": 0.74, "HISS": 0.86, "r²SCAN": 0.71}], "agreement": {"margin": 0.05, "all methods": {"on_each_member's_sign": {"agree": 4, "disagree": 0}, "on_each_pair's_order": {"agree": 3, "disagree": 0, "too_close_to_tell": 3}}, "HISS against HSE06": {"on_each_member's_sign": {"agree": 4, "disagree": 0}, "on_each_pair's_order": {"agree": 4, "disagree": 0, "too_close_to_tell": 2}, "mean_difference": 0.13, "mean_absolute_difference_as_percent_of_the_mean_size": 19.7, "mean_absolute_difference_in_changes_between_members_as_percent_of_their_mean_size": 11.5}, "r²SCAN against HSE06": {"on_each_member's_sign": {"agree": 4, "disagree": 0}, "on_each_pair's_order": {"agree": 4, "disagree": 0, "too_close_to_tell": 2}, "mean_difference": -0.0325, "mean_absolute_difference_as_percent_of_the_mean_size": 4.9, "mean_absolute_difference_in_changes_between_members_as_percent_of_their_mean_size": 25.0}}}, {"quantity": "the top's height over the separated reactants, with the site neutral, any molecule in the gas and any carrier at the band edge of Si₀.₇₅Ge₀.₂₅, in eV", "methods_and_checks": ["Plane-wave PAW DFT, with waves that fade out about a cutoff of 510 eV and end at 561, the one k-point (¼, ¼, ¼) and 0.01 eV of Gaussian smearing. A learned potential proposed each route, and r²SCAN and HSE06 each relaxed its ends and its elastic band, unless a member's note says otherwise. The other hybrids are single points on HSE06's path, and the other functionals on r²SCAN's. Each member has its own lowest route, so the partner atoms can differ, as well as what the series changes. A route has a start and an end. Each is this route's own local minimum, with the reactants or the products side by side, and their lowest form can lie well under it. Against 10 measured activation energies of H₂'s reaction with dangling bonds and of the H's loss, with zero-point terms, HSE06 was 0.35 eV off on average (16% of their size). That missed our marks, but beat predicting no change between like cases. The others' mean misses were: HISS 0.36 eV (17%), r²SCAN 0.39 eV (18%). At the Si and Ge of a channel, its barriers counted from H₂ in the gas were on average 0.33 eV too low (21%), and its energies to free an H atom 0.48 eV too high (18%). Some of the measured barriers count from H₂ dissolved in the oxide, which could move that first error by 0.1 eV (6%) either way. Those are all in Si, SiGe, SiC or SiO₂, and no other material's, passivant's or step's energy was checked. On SiO₂ on strained Si₀.₇₅Ge₀.₂₅(001): The disorder of so small a cell leaves a built-in field of about 0.5 V/nm in the film, in HSE06, which shifts its levels with depth. The alloy's order has two planes of pure Si and two of half Ge in turn, which a trend with depth will follow. The three planes beside interface 2 have no Ge."], "members": [{"member": "a dangling bond on Si, backed by three Si, at H110, 0.8 Å into the Si₀.₇₅Ge₀.₂₅ from interface 2, strained Si₀.₇₅Ge₀.₂₅(001) under SiO₂", "note": "In r²SCAN another route's end, with the products placed otherwise, lies 0.08 eV under this one's, so the barrier from there is that much higher.", "HSE06": 2.5, "HISS": 2.55, "r²SCAN": 2.58}, {"member": "a dangling bond on Si, backed by two Si and one Ge (a centre of the Pb family), at H106, 0.9 Å into the Si₀.₇₅Ge₀.₂₅ from interface 1, strained Si₀.₇₅Ge₀.₂₅(001) under SiO₂", "note": "In HSE06 the path from the end has to climb at least 1.50 eV out of a well past the top, which is more than its barrier. So no rate is given that way. In HSE06 the path passes a well of at least 1.50 eV, so it is more than one step, and only one of its tops was climbed. In r²SCAN the path passes a well of at least 2.03 eV, which may come from a detour of the band, and only one of its tops was climbed. In r²SCAN another route's end, with the products placed otherwise, lies 0.12 eV under this one's, so the barrier from there is that much higher.", "HSE06": 2.71, "HISS": 2.76, "r²SCAN": 2.77}, {"member": "a dangling bond on Si, backed by two Si and one Ge (a model of the Pb1 centre), at H109, 1.0 Å into the Si₀.₇₅Ge₀.₂₅ from interface 1, strained Si₀.₇₅Ge₀.₂₅(001) under SiO₂", "HSE06": 2.51, "HISS": 2.54, "r²SCAN": 2.61}, {"member": "a dangling bond on Si, backed by two Si and one O, at H111, 0.7 Å into the Si₀.₇₅Ge₀.₂₅ from interface 2, strained Si₀.₇₅Ge₀.₂₅(001) under SiO₂", "HSE06": 2.57, "HISS": 2.6, "r²SCAN": 2.66}], "agreement": {"margin": 0.05, "all methods": {"on_each_member's_sign": {"agree": 4, "disagree": 0}, "on_each_pair's_order": {"agree": 3, "disagree": 0, "too_close_to_tell": 3}}, "HISS against HSE06": {"on_each_member's_sign": {"agree": 4, "disagree": 0}, "on_each_pair's_order": {"agree": 4, "disagree": 0, "too_close_to_tell": 2}, "mean_difference": 0.04, "mean_absolute_difference_as_percent_of_the_mean_size": 1.6, "mean_absolute_difference_in_changes_between_members_as_percent_of_their_mean_size": 11.6}, "r²SCAN against HSE06": {"on_each_member's_sign": {"agree": 4, "disagree": 0}, "on_each_pair's_order": {"agree": 4, "disagree": 0, "too_close_to_tell": 2}, "mean_difference": 0.0825, "mean_absolute_difference_as_percent_of_the_mean_size": 3.2, "mean_absolute_difference_in_changes_between_members_as_percent_of_their_mean_size": 18.8}}}]}